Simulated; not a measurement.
{"formula": "K2Pa2PuSe6", "space_group": "C2/m", "property": "electric field gradients and quadrupole couplings", "method": {"name": "r²SCAN+rVV10", "program": "dft", "known_error": "In our tests on 74 crystals, none a known magnet or with a U, 83 quadrupole couplings lay typically 10% from the measured ones, but small ones can be far off, and in four salts with nearly degenerate d orbitals Fe's Mössbauer splittings were mostly 1.6 to 3 times too large."}, "notes": ["The gradients are for atoms at rest. Vzz is the tensor's principal value of largest size. A coupling is the size of eQVzz/h, for the isotope's tabulated quadrupole moment Q (Stone, IAEA, INDC(NDS)-0833, 2021). A site's number counts its element's sites in the structure's order.", "Spin–orbit coupling is left out, which can move the gradients at and beside Pa and Pu. In our tests it moved some heavy elements' by next to nothing, and Bi's in Bi₂Se₃ by over half.", "The gradients are those of the magnetic state, whose order, uneven filling of the orbitals or slight distortion can give a site a gradient or an asymmetry that the structure's symmetry forbids. Where it makes a site's atoms differ, the largest is given. An NQR line leaves out the hyperfine field of that order, which would split it.", "The remaining notes are on the crystal's structure and ground state.", "Few compounds of Pa have been made, so a missing competing phase is likelier than usual.", "A partly filled 5f shell has several states in r²SCAN, and a calculation can end in one that is up to 0.1 eV per atom above the lowest, with another gap and another ranking of the magnetic orders.", "The ground state's moments on protactinium and plutonium are the spins alone, without the orbital moments that spin–orbit coupling brings. The real moments on protactinium and plutonium, and their order, may be quite different, or they may vanish.", "r²SCAN puts the filled 5f levels of protactinium and plutonium too high and the empty ones too low, which can close a gap, and then makes its magnetic order unreliable.", "r²SCAN+rVV10 can give a metal moments that are too large, or that the real one lacks, and can choose the wrong order."], "caution": "Some of these results are doubtful; see the notes after them.", "structure": {"cell": {"a": 7.329, "b": 12.743, "c": 8.009, "beta": 107.43}, "sites": [["K", "4g", 0, 0.1647, 0], ["Pa", "4h", 0, 0.3346, 0.5], ["Pu", "2c", 0, 0, 0.5], ["Se", "4i", 0.2727, 0, 0.2908], ["Se", "8j", 0.2375, 0.1716, 0.707]], "relaxed_in": "r²SCAN+rVV10", "starting_structure": "a calculated one from the Alexandria database"}, "values": {"sites": {"K": {"Vzz_1e21_V_per_m2": -1.12, "asymmetry": 0.09, "Vzz_axis": "at 45° to its shortest bond (to Se)", "isotope": "39K", "quadrupole_coupling_size_MHz": 1.63, "highest_NQR_line_MHz": 0.817}, "Pa": {"Vzz_1e21_V_per_m2": null}, "Pu": {"Vzz_1e21_V_per_m2": null}, "Se1": {"Vzz_1e21_V_per_m2": 0.98, "asymmetry": 0.74}, "Se2": {"Vzz_1e21_V_per_m2": 1.31, "asymmetry": 0.98}}}, "ground_state": {"method": "r²SCAN+rVV10", "program": "dft", "energy_above_hull_meV_per_atom": 41, "magnetic_order": "ferromagnetic", "kind_of_order_is_decided_in_this_method": false}, "notes_on_the_results": {"notes": ["In 10²¹ V/m², Vzz comes out as +6.91 (asymmetry 0.23) at Pa and +15.6 (asymmetry 0.29) at Pu. That isn't given as a value, since the f shell may be partly filled, and this calculation can't be relied on for which of its orbitals are filled.", "At Se1 and Se2, a coarser mesh of k-points may change the gradient by up to a quarter, or by 0.04 × 10²¹ V/m² where it is small.", "Where the asymmetry is near 1, Vzz's sign and axis say little.", "The remaining notes are on the crystal's structure and ground state.", "The magnetic order is undecided, since the lowest states are too close to rank with confidence.", "Spin–orbit coupling takes the ground state's density of states at the Fermi level from 0.36 to 0.52 per eV per atom. So large a change may come from a sharp peak, and is then unreliable."]}, "run_times": {"this_property": ["r²SCAN+rVV10 single point with electric field gradients, 2 runs (11 atoms, spin-polarised): 3.2 min (567 k-points) and 3.5 min (294 k-points) on 16 vCPUs (AMD EPYC)."]}}